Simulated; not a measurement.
{"formula": "Mn6O5F7", "space_group": "C2", "property": "magnetic ground state among collinear orders", "method": {"name": "r²SCAN+U (U = 1.7 eV on Mn)", "program": "dft", "known_error": "On oxides and halides with a U in our tests, it told rightly whether a magnet has a net moment or is an antiferromagnet in 158 of 184, missed measured ordered moments by 0.3 μB on average, and gave an order to 10 of 11 that really have none. Its competing phases and elements may have used any of our builds. Put on one zero, their energies agreed within 0.13 meV per atom in nine of ten, but about one magnetic run in fifty ended in another state."}, "notes": ["The moments are spins alone, and a site's is that within a sphere whose radius is about 0.4 of its atom's shortest bond.", "A label such as Mn1 counts that element's sites, in the structure's order."], "caution": "Some of these results are doubtful; see the notes after them.", "values": {"magnetic_order": "antiferromagnetic", "kind_of_order_is_decided_in_this_method": false, "net_moment_μB_per_formula_unit": 0.0, "site_moments_μB": {"Mn1": [3.48, -3.48], "Mn2": [3.5, -3.5], "Mn3": [3.45, -3.45], "Mn4": [3.62, -3.62], "O1": [0.11, -0.11], "O2": [0.06, -0.06], "O3": [0.05, -0.05]}, "list_of_orders": [{"order": "the ground state's order (spins opposed in none of the Mn2–Mn4 pairs at 2.99 Å, all of the Mn1–Mn4 pairs at 3.83 Å, all of the Mn2–Mn3 pairs at 3.88 Å and all of the Mn3–Mn4 pairs at 3.88 Å)", "energy_meV_per_magnetic_atom": -2.7}, {"order": "parallel spins", "energy_meV_per_magnetic_atom": 0}, {"order": "spins opposed in all of the Mn2–Mn4 pairs at 2.99 Å, none of the Mn1–Mn4 pairs at 3.83 Å, all of the Mn2–Mn3 pairs at 3.88 Å and none of the Mn3–Mn4 pairs at 3.88 Å", "energy_meV_per_magnetic_atom": 1.9}]}, "structure": {"cell": {"a": 9.378, "b": 6.255, "c": 7.793, "beta": 115.98}, "sites": [["Mn", "2a", 0, 0, 0], ["Mn", "2b", 0, 0.0297, 0.5], ["Mn", "4c", 0.1642, 0.5298, 0.665], ["Mn", "4c", 0.1761, 0.5305, 0.1758], ["O", "2a", 0, 0.7081, 0], ["O", "4c", 0.1625, 0.2289, 0.6627], ["O", "4c", 0.1627, 0.8314, 0.6636], ["F", "2a", 0, 0.3166, 0], ["F", "4c", 0.0612, 0.5262, 0.3692], ["F", "4c", 0.1061, 0.0272, 0.2881], ["F", "4c", 0.2302, 0.0215, 0.0379]], "relaxed_in": "r²SCAN+U (U = 1.7 eV on Mn)", "starting_structure": "a calculated one from the Materials Project"}, "ground_state": {"method": "r²SCAN+U", "program": "dft", "energy_above_hull_meV_per_atom": 36}, "notes_on_the_results": {"notes": ["By their coarse meshes of k-points, the list's energies can be several meV off.", "The magnetic order is undecided, since the lowest states are too close to rank with confidence. One of them has a net moment of 17.0 μB per formula unit, and the values are for another. Spins are parallel out to 3.69 Å, and opposed in all of the Mn1–Mn4 pairs at 3.85 Å and in all of the Mn3–Mn4 pairs at 3.86 Å. The spins form alternating (1 0 −1) layers, 3.6 Å apart.", "This is the lowest state found from 31 collinear starts. The list's distances and energies, per Mn, are from rougher runs with fewer k-points, on the structure relaxed from parallel spins. With the two compared states relaxed and with the full k-points, this state lies 3.2 meV per Mn below parallel spins. The list leaves out further states, from +2.5 up.", "The electrons with a U may settle in several states, and this is the lowest that a search found in this cell.", "The crystal comes out as a metal with its U, which suits insulators: a U favours moments, and an order of charges or orbitals that would open a gap can be missed."]}}